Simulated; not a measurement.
{"formula": "Rb3NiO2", "space_group": "P4_2/mnm", "property": "magnetic ordering temperature, exchange couplings and magnons", "method": {"name": "r²SCAN+rVV10 fit to collinear orders' energies, with a classical Monte Carlo", "program": "The DFT code and UppASD 6.0.2", "known_error": "On insulators in our tests, it came within a quarter of the measured ordering temperature for 8 of 17, and was mostly too high."}, "notes": ["These values belong to the calculated collinear order, which may well not be the real one, and another order would have others.", "The couplings are from the energies of collinear orders, with the relaxed crystal held. 13 runs were made, in cells of up to 24 atoms. The k-meshes have 32 to 64 points.", "The model leaves out anisotropy, which can hold a collinear order against a small gain.", "The Curie–Weiss temperature is much rougher than an ordering temperature, and can have the wrong sign where couplings compete.", "A coupling's neighbours are the number of such pairs that an atom of its first site has, on average.", "With the same couplings, quantum spins S would have mean-field and Curie–Weiss temperatures (S + 1)/S times as large as these classical ones.", "For Cr, Mn, Fe and Ni, r²SCAN's couplings are about 1.2 to 2.2 times too strong (judging by Alaei et al., arXiv:2504.15764). Classical spins order too low, which partly hides that in the temperature.", "The remaining notes are on the crystal's structure and ground state.", "Without a U, the gap in r²SCAN+rVV10 of a compound with moments on an open d shell can be several times too narrow.", "r²SCAN+rVV10 can choose the wrong magnetic order, or give one to a crystal that really has none."], "caution": "Some of these results are doubtful; see the notes after them.", "values": {"curie_temperature_K": null, "mean_field_temperature_K": null, "curie_weiss_temperature_K": 0.41, "model_keeps_the_order": false, "magnon_bandwidth_meV": null, "mean_spins_with_what_they_induce_μB": {"Ni": 1.0}, "chief_couplings": [{"pair": "Ni–Ni", "distance_Å": 5.69, "neighbours": 8, "J_meV": 0.08}, {"pair": "Ni–Ni", "distance_Å": 6.27, "neighbours": 4, "J_meV": -0.08}, {"pair": "Ni–Ni", "distance_Å": 7.15, "neighbours": 2, "J_meV": -0.03}, {"pair": "Ni–Ni", "distance_Å": 8.86, "neighbours": 2, "J_meV": -0.07}]}, "structure": {"cell": {"a": 6.265, "c": 7.146}, "sites": [["Rb", "2a", 0, 0, 0], ["Rb", "4d", 0, 0.5, 0.25], ["Ni", "2b", 0, 0, 0.5], ["O", "4f", 0.3023, 0.3023, 0]], "relaxed_in": "r²SCAN+rVV10", "starting_structure": "a calculated one from the Materials Project"}, "ground_state": {"method": "r²SCAN+rVV10", "program": "dft", "energy_above_hull_meV_per_atom": 0, "magnetic_order": "ferromagnetic", "kind_of_order_is_decided_in_this_method": false}, "notes_on_the_results": {"notes": ["They are fitted to E = −Σ J e·e over pairs of unit vectors, so a positive J favours parallel spins. There are 4 couplings, out to 8.9 Å, which take in those of longer bonds. The fit misses the energies by 0.00 meV per spin, where those energies span 0.71 meV per spin. One of the orders lies 0.07 meV per spin below the calculated order.", "All of one atom's couplings add up to: Ni +0.11 meV.", "Cooled in UppASD, the model ends in a spiral or canted state, 0.10 meV per spin below this order. That gain is 64.1% of the cooled state's energy. In that state the Ni–Ni pairs at 5.69 Å that are parallel in this order have a mean cosine of 0.00, and the Ni–Ni pairs at 6.27 Å that are parallel in this order have a mean cosine of −0.60.", "In a classical Monte Carlo (UppASD) the cooled state orders at 0.39 K, against 1.1 K in mean field. Since that state isn't the collinear order that was calculated, neither of its temperatures is given as a value.", "The remaining notes are on the crystal's structure and ground state.", "The magnetic order is undecided, since the lowest states are too close to rank with confidence.", "The gap depends on the order: in r²SCAN+rVV10 and on the same k-points, another state, with opposed spins and no net moment, has a gap that is 0.15 eV wider."]}, "run_times": {"this_property": ["r²SCAN+rVV10 single point, 11 runs (24 atoms, spin-polarised): from 9 s (32 k-points) to 20 s (36 k-points) on 16 vCPUs (AMD EPYC), summing to 2.5 min.", "r²SCAN+rVV10 single point, 2 runs (12 atoms, 64 k-points, spin-polarised): 15 to 19 s each on 4 vCPUs (AMD EPYC).", "UppASD, classical Heisenberg Monte Carlo temperature scan with the model's ground state (2 spins and 16 couplings per cell, supercells of some thousands of spins): 45 s on 16 vCPUs (AMD EPYC).", "Together these used 54 vCPU-minutes."]}}